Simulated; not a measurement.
{"formula": "B2AsP", "space_group": "P-4m2", "property": "Bader charges", "method": {"name": "r²SCAN, with Bader's analysis of the density", "program": "our DFT code", "known_error": "In our tests on over 100 crystals, our DFT code's and VASP's mean charges of an element differed by 0.01 e in the median, and by about 0.3 e at most, in perchlorates, where our DFT code's match a calculation with all the electrons."}, "notes": ["A Bader charge is not an oxidation state: in a salt it's usually smaller, and in an alloy it also counts how the atoms share the space.", "Our own script averages the atoms' charges, and gives any maximum of the density on a bond between two like atoms of a non-metal or metalloid to those atoms.", "The remaining notes are on the crystal's structure and ground state.", "The gap in r²SCAN is typically 20 to 30% too narrow, by our tests."], "structure": {"cell": {"a": 3.293, "c": 4.661}, "sites": [["B", "2g", 0, 0.5, 0.2624], ["As", "1a", 0, 0, 0], ["P", "1c", 0.5, 0.5, 0.5]], "relaxed_in": "r²SCAN", "starting_structure": "a calculated one from the Alexandria database"}, "values": {"mean_charges_e": {"B": 0.4, "As": -0.23, "P": -0.56}, "mean_basin_volumes_Å3": {"B": 7.6, "As": 18.0, "P": 17.3}}, "ground_state": {"method": "r²SCAN", "program": "our DFT code", "energy_above_hull_meV_per_atom": 29, "magnetic_order": "none"}, "run_times": {"this_property": ["Our DFT code, r²SCAN single point with Bader charges (4 atoms, 720 k-points): 6 s on 4 vCPUs (AMD EPYC)."]}}